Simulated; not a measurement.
{"formula": "LiMoF4", "space_group": "P2_1/c", "property": "relaxed structure and formation energy", "method": {"name": "r²SCAN+U (U = 2.7 eV on Mo)", "program": "dft", "known_error": "On oxides and halides with a U in our tests, it missed measured formation enthalpies by 0.03 eV per atom and volumes by 1% on average. Its competing phases and elements may have used any of our builds. Put on one zero, their energies agreed within 0.13 meV per atom in nine of ten, but about one magnetic run in fifty ended in another state."}, "notes": ["A learned potential took the relaxation's first steps, and DFT finished it. No distortion of lower symmetry was looked for, except any that an order of spins or orbitals brings, so the crystal may be unstable against one.", "The hull is built from a list of measured and predicted phases of these elements, in the same method. Most of those were relaxed by a learned potential and then loosely by DFT, which in a few left the potential's cell as it was.", "The energies of the metals with a U, and of O₂, F₂ and Cl₂, each have a shift that is fitted to measured formation enthalpies.", "In our tests on fluorides of Cr and Co, the method favoured the metal's higher valence by about 0.2 eV per metal atom, which bears on the energy above the hull.", "A label such as F1 counts that element's sites, in the structure's order.", "The formation energy is relative to bcc Li, Mo's fitted energy and F₂'s fitted energy.", "The gap in r²SCAN+U may be too narrow, but a U on Mo or W can also open a gap in a crystal that is really a metal.", "r²SCAN+U can choose the wrong magnetic order, or give one to a crystal that really has none."], "structure": {"cell": {"a": 5.63, "b": 4.789, "c": 5.815, "beta": 113.26}, "sites": [["Li", "2a", 0, 0, 0], ["Mo", "2d", 0.5, 0, 0.5], ["F", "4e", 0.1631, 0.2165, 0.3411], ["F", "4e", 0.3389, 0.7029, 0.6555]], "relaxed_in": "r²SCAN+U (U = 2.7 eV on Mo)", "before_relaxation": {"source": "a calculated one from the Alexandria database", "space_group": "P2_1/c", "cell": {"a": 5.758, "b": 4.925, "c": 5.932, "beta": 113.38}, "sites": [["Li", "2a", 0, 0, 0], ["Mo", "2d", 0.5, 0, 0.5], ["F", "4e", 0.1601, 0.2073, 0.3448], ["F", "4e", 0.3452, 0.6982, 0.6541]]}}, "values": {"formation_energy_eV_per_atom": -2.909, "energy_above_hull_meV_per_atom": 15, "band_gap_eV": 4.21, "gap_is_direct": false, "least_direct_gap_eV": 4.28, "density_g_per_cm3": 4.12, "volume_Å3_per_atom": 12.0, "magnetic_order": "antiferromagnetic", "kind_of_order_is_decided_in_this_method": true, "net_moment_μB_per_formula_unit": 0.0, "dimensions_of_bonding": 3, "is_polar": false, "nearest_neighbours_Å": {"Li–F": 2.01, "Mo–F": 2.03}, "neighbours": {"Li": "6 F (2 at 2.01, 2 at 2.05 and 2 at 2.10 Å) [LiF₆ octahedron, angles 80 to 100°]", "Mo": "6 F (2 at 2.03 and 4 at 2.08 Å) [MoF₆ octahedron, angles 80 to 100°]", "F1": "1 Mo at 2.03 Å and 2 Li at 2.05 and 2.10 Å", "F2": "1 Li at 2.01 Å and 2 Mo at 2.08 Å"}, "shortest_distances_of_other_pairs_Å": {"Li–Mo": 3.15, "Li–Li": 3.77, "Mo–Mo": 3.77}, "lowest_mixture_of_other_formulas": [{"formula": "MoF3", "space_group": "R-3c", "share_of_atoms": 0.667, "formation_energy_eV_per_atom": -2.795, "structure_is_from": "the Materials Project"}, {"formula": "LiF", "space_group": "Fm-3m", "share_of_atoms": 0.333, "formation_energy_eV_per_atom": -3.182, "structure_is_from": "the Materials Project"}], "energy_above_that_mixture_meV_per_atom": 15}, "notes_on_the_results": {"notes": ["Through its 6 F, Li shares edges with 2 Mo, and corners with 4 Li (Li–F–Li 130°) and 4 Mo. Through its 6 F, Mo shares edges with 2 Li, and corners with 4 Li and 4 Mo (Mo–F–Mo 130°).", "Another structure of this formula, one from our own calculations in space group P2/c, lies 8 meV per atom above the crystal.", "Occupations of the d shells' natural orbitals, out of 1 for each spin, with U = 2.7 eV on Mo: Mo, majority 0.99, 0.98 × 2, 0.24, 0.21 and minority 0.22, 0.19, 0.10, 0.09, 0.08.", "The band gap is indirect, from the zone-boundary point k = (0.5, 0, −0.5) to the zone-boundary point k = (0.5, 0, 0). The least direct gap lies at the zone-boundary point k = (0.5, 0, 0). Here k is in the reciprocal axes of the conventional cell."]}, "run_times": {"relaxation_and_ground_state": ["The learned potential PET-MAD, first guess at the structure, which DFT may not use (12 atoms): 13 s on 4 vCPUs (AMD EPYC).", "r²SCAN+U single point, 12 runs: from 9 s (12 atoms, 64 k-points, light settings) to 30 s (24 atoms, 32 k-points, spin-polarised, light settings) on 4 vCPUs (Intel Xeon), summing to 4.0 min.", "r²SCAN+U single point, 4 runs (spin-polarised): from 8 s (24 atoms, 32 k-points, light settings) to 21 s (12 atoms, 256 k-points) on 16 vCPUs (Intel Xeon), summing to 61 s.", "r²SCAN+U relaxation (12 atoms, 64 k-points, spin-polarised, 7 steps): 7 s on 16 vCPUs (AMD EPYC).", "r²SCAN+U single point with band energies, 2 runs (12 atoms, 256 k-points, spin-polarised): 25 s (bands at 251 k-points) and 41 s (bands at 66 k-points) on 16 vCPUs (Intel Xeon).", "Together these used 53 vCPU-minutes."]}}